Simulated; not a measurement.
{"formula": "RbInCrCl6", "space_group": "C2", "property": "effective masses", "method": {"name": "r²SCAN+U+rVV10 without spin–orbit coupling or phonons, as the bare bands' conductivity masses, averaged over each edge's carriers at 300 K", "program": "The DFT code and BoltzTraP2 26.3.1"}, "notes": ["A carrier's mass is the harmonic mean over directions.", "The distance to the next band is the least at one k-point, among the states within 0.1 eV of the edge.", "Spin–orbit coupling on its heavy atoms can change the masses markedly.", "The moments are held in their order, which a real crystal may have lost at 300 K. Another order, even of nearly the same energy, can halve or double a heavy mass.", "Values are capped at 50 mₑ. A heavier mass is only rough, and the interpolation's noise can make it far too light.", "These masses can depend strongly on the U, and with the same U two codes differed by a quarter in one of our tests. Real carriers in such a crystal may hop as small polarons, which are left out.", "The remaining notes are on the crystal's structure and ground state.", "In our tests on five chlorides and bromides, the gap in r²SCAN with a U was up to 1.5 eV too narrow.", "r²SCAN+U+rVV10 can choose the wrong magnetic order, or give one to a crystal that really has none."], "caution": "Some of these results are doubtful; see the notes after them.", "structure": {"cell": {"a": 6.727, "b": 10.978, "c": 7.2, "beta": 93.04}, "sites": [["Rb", "2a", 0, 0, 0], ["In", "2b", 0, 0.3404, 0.5], ["Cr", "2b", 0, 0.6806, 0.5], ["Cl", "4c", 0.1287, 0.5203, 0.6991], ["Cl", "4c", 0.1767, 0.2003, 0.7201], ["Cl", "4c", 0.1836, 0.832, 0.6835]], "relaxed_in": "r²SCAN+U+rVV10 (U = 1 eV on Cr)", "starting_structure": "a calculated one from the Alexandria database"}, "values": {"electron_mass_mₑ": 41, "electron_masses_by_direction_mₑ": {"along b": 21, "at 17° from [101]": 41, "at 21° from [10−1]": "over 50"}, "electron_density_of_states_mass_mₑ": 19, "effective_density_of_conduction_states_at_300_K_per_cm3": 2e+21, "distance_to_the_next_conduction_band_of_its_spin_eV": 0.23, "hole_mass_mₑ": "over 50", "hole_masses_by_direction_mₑ": {"along a": 23, "normal to the ab plane": "over 50", "along b": "over 50"}, "hole_density_of_states_mass_mₑ": 18, "effective_density_of_valence_states_at_300_K_per_cm3": 1.9e+21, "distance_to_the_next_valence_band_of_its_spin_eV": 1.05}, "ground_state": {"method": "r²SCAN+U+rVV10", "program": "dft", "energy_above_hull_meV_per_atom": 21, "magnetic_order": "antiferromagnetic"}, "notes_on_the_results": {"notes": ["Electrons: 20.7 mₑ along b, 41.0 at 17° from [101] and 960 at 21° from [10−1], with a harmonic mean of 40.8. Their density-of-states mass, with all bands and valleys, is 18.7 mₑ. At the edge's own wavevector, the next band of its spin lies 0.39 eV higher. Among the states within 0.1 eV of the edge, that vertical distance falls to about 0.23 eV.", "Holes: 22.7 mₑ along a, 680 normal to the ab plane and 730 along b, with a harmonic mean of 64. Their density-of-states mass, with all bands and valleys, is 18.1 mₑ. At the edge's own wavevector, the next band of its spin lies 1.09 eV lower. Among the states within 0.1 eV of the edge, that vertical distance falls to about 1.05 eV.", "The gap of these bands, 1.69 eV, is well under HSE06's, 3.02, but HSE06 can overstate the gaps of such compounds, so either may be the nearer.", "The magnetic cell is twice as large as the crystal's primitive cell. That folds the bands, so the next band can be the same one, brought from another wavevector."], "on_the_method": {"known_error": "We have no test on magnets or on bands as narrow as its electrons' and holes', whose masses depend strongly on the functional and the U, and whose real carriers often hop as small polarons."}}, "run_times": {"this_property": ["r²SCAN+U+rVV10 single point with band energies, 5 runs (18 atoms, 80 k-points, spin-polarised): from 20 s (bands at 1 k-point) to 3.4 min (bands at 320 k-points) on 16 vCPUs (Intel Xeon), summing to 8.0 min.", "BoltzTraP2, band interpolation and Boltzmann transport (18 atoms, 6 bands, 125 irreducible k-points): 3 s on 4 vCPUs (Intel Xeon).", "Together these used 2.1 vCPU-hours."]}}